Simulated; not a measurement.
{"formula": "Li4RhZrO6", "space_group": "C2", "property": "relaxed structure and formation energy", "method": {"name": "r²SCAN", "program": "dft", "known_error": "On oxides and halides in our tests, it missed measured formation enthalpies by 0.07 eV per atom and volumes by 1% on average. Its competing phases and elements may have used any of our builds. Put on one zero, their energies agreed within 0.13 meV per atom in nine of ten, but about one magnetic run in fifty ended in another state."}, "notes": ["A learned potential took the relaxation's first steps, and DFT finished it. No distortion of lower symmetry was looked for, except any that an order of spins or orbitals brings, so the crystal may be unstable against one.", "The hull is built from a list of measured and predicted phases of these elements, in the same method. Most of those were relaxed by a learned potential and then loosely by DFT, which in a few left the potential's cell as it was.", "In our tests the cohesive energies of 22 transition metals missed by 0.4 eV per atom on average, and a compound carries its elements' errors in proportion.", "A label such as Li1 counts that element's sites, in the structure's order.", "The formation energy is relative to bcc Li, fcc Rh, ω-Zr (lower in r²SCAN than its usual form) and O₂ molecules.", "Our list of phases has no other structure of this formula, so none was compared.", "The calculation leaves out spin–orbit coupling, which is strong on Rh, and can change or remove the moments, and with them the order and any gap.", "r²SCAN can choose the wrong magnetic order, or give one to a crystal that really has none."], "caution": "Some of these results are doubtful; see the notes after them.", "values": {"formation_energy_eV_per_atom": -2.243, "energy_above_hull_meV_per_atom": 29, "cohesive_energy_eV_per_atom": 5.12, "band_gap_eV": 0.3, "gap_is_direct": false, "least_direct_gap_eV": 0.34, "density_g_per_cm3": 4.63, "volume_Å3_per_atom": 9.5, "magnetic_order": "ferromagnetic", "kind_of_order_is_decided_in_this_method": false, "net_moment_μB_per_formula_unit": 1.0, "dimensions_of_bonding": 3, "is_polar": true, "nearest_neighbours_Å": {"Rh–O": 2.0, "Li–O": 2.02, "Zr–O": 2.09}, "neighbours": {"Li1, Li2 and Li4": "6 O at 2.05 to 2.22 Å [LiO₆ octahedron, angles 84 to 100°]", "Li3": "6 O (2 at 2.02, 2 at 2.07 and 2 at 2.39 Å) [LiO₆ octahedron, uneven bonds, angles 83 to 99°]", "Rh": "6 O (2 at 2.00, 2 at 2.02 and 2 at 2.05 Å) [RhO₆ octahedron]", "Zr": "6 O (4 at 2.09 and 2 at 2.11 Å) [ZrO₆ octahedron, angles 83 to 93°]", "O1, O2 and O3": "1 Rh at 2.00 to 2.05 Å, 4 Li at 2.02 to 2.39 Å and 1 Zr at 2.09 to 2.11 Å"}, "shortest_distances_of_other_pairs_Å": {"Li–Li": 2.81, "Li–Rh": 2.89, "Rh–Zr": 2.96, "Li–Zr": 2.97}, "lowest_mixture_of_other_formulas": [{"formula": "Li2RhO3", "space_group": "C2/m", "share_of_atoms": 0.5, "formation_energy_eV_per_atom": -1.586, "structure_is_from": "the Materials Project"}, {"formula": "Li2ZrO3", "space_group": "C2/c", "share_of_atoms": 0.5, "formation_energy_eV_per_atom": -2.957, "structure_is_from": "the Materials Project"}], "energy_above_that_mixture_meV_per_atom": 29}, "structure": {"cell": {"a": 5.175, "b": 8.994, "c": 5.169, "beta": 108.62}, "sites": [["Li", "2a", 0, 0, 0], ["Li", "2a", 0, 0.3129, 0], ["Li", "2a", 0, 0.6856, 0], ["Li", "2b", 0, 0.1617, 0.5], ["Rh", "2b", 0, 0.8282, 0.5], ["Zr", "2b", 0, 0.4989, 0.5], ["O", "4c", 0.235, 0.6673, 0.744], ["O", "4c", 0.2417, 0.8319, 0.2666], ["O", "4c", 0.2401, 0.9861, 0.7359]], "relaxed_in": "r²SCAN", "before_relaxation": {"source": "a calculated one from the Open Quantum Materials Database", "space_group": "C2", "cell": {"a": 5.171, "b": 8.958, "c": 5.188, "beta": 109.16}, "sites": [["Li", "2a", 0, 0, 0], ["Li", "2a", 0, 0.3157, 0], ["Li", "2a", 0, 0.6792, 0], ["Li", "2b", 0, 0.1626, 0.5], ["Rh", "2b", 0, 0.8298, 0.5], ["Zr", "2b", 0, 0.4978, 0.5], ["O", "4c", 0.2403, 0.668, 0.7449], ["O", "4c", 0.2419, 0.8309, 0.2608], ["O", "4c", 0.2426, 0.9889, 0.7429]]}}, "notes_on_the_results": {"notes": ["Through their 6 O, Li1 to Li3 each share edges with 8 Li, 2 Rh and 2 Zr, and corners with 2 Li (Li–O–Li 174 to 177°), 2 Rh and 2 Zr. Through its 6 O, Li4 shares edges with 6 Li, 3 Rh and 3 Zr, and corners with 6 Li (Li–O–Li 174 to 177°). Through its 6 O, Rh shares edges with 9 Li and 3 Zr, and corners with 6 Li. Through its 6 O, Zr shares edges with 9 Li and 3 Rh, and corners with 6 Li.", "The magnetic order is undecided, since an order that lay near or below parallel spins in rougher runs has no final run on this structure.", "A distortion to a lower symmetry strains the crystal by up to 0.3% and shifts atoms by up to 0.05 Å, which is averaged out in the structure that is given. Before that averaging, Rh has 6 O at 1.98 to 2.08 Å.", "The band gap is indirect, from the zone-boundary point k = (0.5, 0.5, 0) to a point near k = (0.24, 0.8, 0.27). Both edges of the gap belong to the minority spin. The least direct gap within one spin lies at a point near k = (0.47, 0.39, −0.1). Here k is in the reciprocal axes of the conventional cell.", "Without a U, the gap in r²SCAN of a compound with moments on an open d shell can be several times too narrow."]}, "run_times": {"relaxation_and_ground_state": ["The learned potential PET-MAD, first guess at the structure, which DFT may not use (12 atoms): 10 s on 4 vCPUs (AMD EPYC).", "r²SCAN single point, 2 runs (12 atoms): 15 s (100 k-points, spin-polarised) and 15 s (294 k-points, light settings) on 4 vCPUs.", "r²SCAN single point, 17 runs (spin-polarised): from 8 s (12 atoms, 294 k-points, light settings) to 40 s (24 atoms, 144 k-points, light settings) on 16 vCPUs, summing to 5.0 min.", "r²SCAN relaxation, 2 runs (spin-polarised): 63 s (24 atoms, 90 k-points, 8 steps) and 71 s (12 atoms, 7×7×7 k-mesh, 9 steps) on 16 vCPUs (Intel Xeon).", "r²SCAN single point with band energies, 3 runs (12 atoms, 7×7×7 k-mesh, spin-polarised): from 20 s (bands at 38 k-points) to 61 s (bands at 646 k-points) on 16 vCPUs (Intel Xeon), summing to 1.8 min.", "Together these used 2.4 vCPU-hours."]}}